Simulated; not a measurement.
{"formula": "Ba2YAlSe5", "space_group": "P-1", "property": "point defect", "of": {"defect": "Ba on Y's site"}, "method": {"name": "HSE06 supercell at one k-point, with the atoms held where r²SCAN+rVV10 left them after a search in PBEsol, and corrected for its size", "program": "VASP 6.6.1, with our DFT code for the band gap and the permittivities, and pydefect 0.10.1 for the correction", "known_error": "This sort of defect wasn't checked systematically, but donors' levels deeper than 0.1 eV were 0.3 eV from measured ones on average, and anion vacancies' 0.5 eV; it binds localised holes less deeply than our study in r²SCAN, by up to 2 eV in the widest gaps."}, "notes": ["Charges from +3 to −1 were calculated, in a supercell of 54 atoms whose images lie 10.6 Å apart. There, at one mean-value k-point, away from Γ, VASP relaxed 14 defect structures with PBEsol, and then, with r²SCAN+rVV10, the best at each charge that the defect held. A relaxation stops, often at its first step in the second functional, once it is predicted to gain under 4 meV more in the first or 8 meV in the second, and that gain is counted. One that runs out of steps may have up to 50 meV left. The size correction (after Kumagai and Oba) uses a static permittivity of 11.5 to 12.5 by axis.", "This Ba has no valence electron left to give once the defect's charge is −1, so at +1 the further holes are on the host's atoms. Only the nearest neighbours are listed, so longer bonds may be left out.", "The remaining notes are on the crystal's structure and ground state.", "The gap in r²SCAN+rVV10 is typically 20 to 30% too narrow, by our tests."], "caution": "Some of these results are doubtful; see the notes after them.", "structure": {"cell": {"a": 7.293, "b": 8.683, "c": 9.424, "alpha": 103.57, "beta": 102.9, "gamma": 107.46}, "sites": [["Ba", "2i", 0.1308, 0.4759, 0.2893], ["Ba", "2i", 0.1627, 0.991, 0.2951], ["Y", "2i", 0.4977, 0.2295, 0.998], ["Al", "2i", 0.3044, 0.3717, 0.6899], ["Se", "2i", 0.008, 0.7582, 0.5057], ["Se", "2i", 0.2037, 0.9108, 0.9453], ["Se", "2i", 0.2117, 0.4076, 0.9252], ["Se", "2i", 0.4815, 0.6499, 0.6876], ["Se", "2i", 0.488, 0.1866, 0.6852]], "relaxed_in": "r²SCAN+rVV10", "starting_structure": "a guess, made by putting other elements into another crystal's structure, and relaxing or resizing it with learned potentials"}, "values": {"host_band_gap_eV": 2.53, "stable_charges": [1, -1], "transition_levels": [{"charges": "+1/-1", "above_valence_band_eV": 0.64, "below_conduction_band_eV": 1.89}]}, "ground_state": {"method": "r²SCAN+rVV10", "program": "our DFT code", "energy_above_hull_meV_per_atom": 0, "magnetic_order": "none"}, "notes_on_the_results": {"notes": ["VASP then ran HSE06 on three of the defect's structures and on the perfect cell, with the atoms held. Those are the states that were stable in r²SCAN or might become so, and the hybrid hasn't tested any other charge. The valence-band top is the perfect cell's highest level, moved by r²SCAN's step from its k-point to the true top, and the gap of 2.5 eV is HSE06's by our DFT code.", "As the Fermi level rises through the gap, the defect's charge goes from +1 to −1. (+1/−1) lies 0.64 eV above the valence-band top and 1.89 eV below the conduction-band bottom. It takes more than one electron at once (negative U), and there the charge 0 lies 0.21 eV higher.", "Counting from the valence-band top, the study from r²SCAN+rVV10's energies, in the same gap, has (+1/0) unsettled at 0.37 eV; (0/−1) at 0.68 eV. That study's energy at a charge of 0 isn't plain r²SCAN's, whose self-interaction tends to spread a carrier. The trapped hole's energy is taken from its orbital, as calculated in the same structure without that carrier.", "At a charge of −1, it has 6 Se at 3.09 to 3.25 Å and 2 Al at 3.67 to 3.71 Å, where Y had 6 Se at 2.80 to 3.03 Å and 2 Al at 3.58 to 3.61 Å. At a charge of +1, it has 6 Se at 3.05 to 3.37 Å, where Y had 6 Se at 2.80 to 3.03 Å, and 2 Se atoms have moved 0.8 to 0.9 Å off their sites, and two Se have formed a bond of 2.41 Å.", "With self-interaction taken out, the study in r²SCAN traps a hole 0.68 eV from the valence-band top, at a charge of 0. Methods can differ by half an eV or more on such a carrier, even on one structure.", "HSE06 often makes so wide a gap too narrow, by a few tenths of an eV or, in the widest, by over 2 eV, so levels may lie further from one edge or both than is given, and one just inside the true gap may be missed."]}, "run_times": {"this_property": ["Our DFT code, r²SCAN single point (18 atoms, 24 k-points): 19 s on 4 vCPUs (AMD EPYC).", "Our DFT code, r²SCAN single point (18 atoms, 80 k-points): 17 s on 16 vCPUs (AMD EPYC).", "Our DFT code, r²SCAN single point with band energies, 3 runs (18 atoms, 24 k-points): from 10 s (bands at 14 k-points) to 22 s (bands at 93 k-points) on 16 vCPUs (AMD EPYC), summing to 44 s.", "Our DFT code, HSE06 single point with band energies (18 atoms, 24 k-points, bands at 1 k-point): 3.9 min on 32 vCPUs (Intel Xeon).", "Our DFT code, r²SCAN single point with band energies (18 atoms, 36 k-points, bands at 4 k-points): 8 s on 16 vCPUs (AMD EPYC).", "Our DFT code, r²SCAN DFPT Γ-point phonons, permittivity and Born charges with their ground state (18 atoms, 36 k-points, further k-points of its own for the field's response): 94 s on 16 vCPUs (AMD EPYC).", "pydefect, finite-size charge corrections, 26 runs: 1 to 4 s each on 4 vCPUs (AMD EPYC), summing to 67 s.", "Its runs, timed or not, include those on the perfect crystal, and the semilocal search for the defect's structures."]}}